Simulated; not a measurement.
{"formula": "Ta2VS6", "space_group": "Cm", "property": "refractive index and optical absorption", "method": {"name": "r²SCAN+rVV10 by independent particles, moved to HSE06's gap, without excitons, local fields, phonons or spin–orbit coupling", "program": "dft", "known_error": "We have no test on magnets, and in our tests on 54 other crystals with direct gaps over 1.2 eV, it missed the refractive index measured below the gap by 3% on average."}, "notes": ["In a magnet one shift for all transitions is crude, and those within an ion's own shell, which colour many such crystals, are missing. Its magnetic order, with its orbitals, has less symmetry than the given structure, and so adds to any difference between polarisations. Domains, or warmth, would average that part out. Local fields would lower the index and the absorption most for light polarised perpendicular to its layers. In our tests on four layered semiconductors, that index less the one within the layers was 0.2 to 0.6 too high, so a large birefringence may be half the real one, and a small one many times too small or of the wrong sign.", "Spin–orbit coupling, which is left out, narrows the band gap by an estimated 0.06 eV, and may move the onsets by as much.", "HSE06 can open a false gap in a magnetic chalcogenide, pnictide or intermetallic compound of V, Cr, Fe, Co or Ni that is really a metal, or make a real gap far too wide: in one of our tests three times the measured one.", "The onsets share the error of HSE06's gap. In our tests on 44 magnetic insulators of 3d metals, HSE06 missed the measured gap, mostly an edge of absorption, by 0.7 eV on average, and was usually too wide.", "The remaining notes are on the crystal's structure and ground state.", "Without a U, the gap in r²SCAN+rVV10 of a compound with moments on an open d shell can be several times too narrow.", "r²SCAN+rVV10 can choose the wrong magnetic order, or give one to a crystal that really has none."], "caution": "Some of these results are doubtful; see the notes after them.", "values": {"refractive_index_at_long_wavelengths": 3.53, "electronic_permittivity": 12.5, "refractive_index_at_589_nm": 3.03, "refractive_index_at_589_nm_by_polarisation": {"perpendicular to the ab plane": 2.68, "at 31° from b": 3.08, "at 31° from a": 3.31}, "birefringence_at_long_wavelengths": 0.753, "birefringence_at_589_nm": 0.635, "abbe_number": null, "onset_of_direct_absorption_at_1_per_μm_eV": 1.08, "onset_above_band_gap_eV": 0.04, "onset_of_direct_absorption_at_10_per_μm_eV": 1.14, "direct_absorption_at_589_nm_per_μm": 13, "efficiency_of_an_ideal_solar_cell_0.5_μm_thick_by_direct_absorption_percent": 30.9}, "structure": {"cell": {"a": 5.707, "b": 9.878, "c": 6.416, "beta": 107.26}, "sites": [["Ta", "4b", 0, 0.1667, 0], ["V", "2a", 0.5002, 0, 0.0005], ["S", "2a", 0.7457, 0, 0.7504], ["S", "2a", 0.9126, 0, 0.2508], ["S", "4b", 0.2524, 0.1644, 0.7503], ["S", "4b", 0.4193, 0.1645, 0.2506]], "relaxed_in": "r²SCAN+rVV10", "starting_structure": "a calculated one, made by putting other elements into a structure from the Materials Project or the Crystallography Open Database and relaxing it with the learned potential PET-OMat"}, "ground_state": {"method": "r²SCAN+rVV10", "program": "dft", "energy_above_hull_meV_per_atom": 17, "magnetic_order": "antiferromagnetic"}, "notes_on_the_results": {"notes": ["Every transition is moved up by 0.51 eV, which makes the least direct gap 1.08 eV, as in HSE06. The band gap in HSE06 is 1.05 eV, and without phonons nothing is absorbed between the two.", "The transition across r²SCAN+rVV10's least direct gap is weak: its Kane energy 2|p|²/m is 0.02 eV, as a mean over polarisations. The first transition at that point whose mean Kane energy is 1 eV or more lies 1.80 eV higher. But absorption is strong just above that gap, so the transition across the least direct gap doesn't describe the edge.", "Some polarisation reaches 1 per μm at 1.08 eV, and at 1.18 eV all of them do, a spread of 0.09 eV. The first polarisation lies at 30° from b and the last perpendicular to the ab plane, 89° apart.", "Up to 8 eV, the mean ε₂, smoothed by 0.1 eV, has peaks of 11 at 1.4 eV, 12 at 2.9 eV, 10 at 4.4 eV and 11 at 6.2 eV.", "Light of 589 nm lies above the direct gap, so the index there is the real part of a complex one, which we haven't tested and which can change fast with the wavelength. The mean index rises by 0.8158 from 656 to 486 nm, for an Abbe number of 2.5, which doesn't count, since the crystal absorbs at or near those wavelengths.", "Sunlight (AM1.5G) offers 45.8 mA/cm² above the band gap of 1.05 eV, of which a film 500 nm thick on a mirror, with no reflection at its front, absorbs 44.5. With only the radiative loss of a perfect absorber with that gap, a film's efficiency would be 30.9%.", "The remaining notes are on the crystal's structure and ground state.", "The crystal lies 17 meV per atom above another structure of this formula, one from Alexandria in space group C2/m.", "A non-collinear magnetic order, of which none was calculated, is likely to be lower."]}, "run_times": {"this_property": ["HSE06 single point with band energies (36 atoms, 12 k-points, bands at 10 k-points, spin-polarised): 4.4 min on 32 vCPUs (AMD EPYC).", "r²SCAN+rVV10 single point with independent-particle optics (36 atoms, 72 k-points, 344 bands, k·p interpolation between the k-points, spin-polarised): 10 min on 16 vCPUs (AMD EPYC).", "r²SCAN+rVV10 single point with independent-particle optics (36 atoms, 72 k-points, 1 k-point for the optics, 110 empty bands, spin-polarised): 4.4 min on 16 vCPUs (AMD EPYC).", "Together these used 6.2 vCPU-hours."]}}